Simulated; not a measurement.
{"material": "amorphous Ta₁O₁.₅₂N₀.₆₅ on 4H-SiC", "family": "amorphous insulators on GaN and silicon carbide", "design": {"channel": "4H-SiC", "host": "Ta", "guest": null, "share": 0.3, "nitrogen": 0.3}, "what": "one cell of amorphous Ta₁O₁.₅₂N₀.₆₅", "formula": "Ta31N21O46", "method": "Quenched from the melt with the learned potential PET-MAD, which also gave the vibrations, and relaxed with its cell in r²SCAN (our DFT code). The gap with vibrations is from one snapshot, so its difference from the gap at rest is noisy. A gap is at Γ. It passes over one filled level for every 20 anions, and up to as many empty ones that are spread over fewer than ten atoms. The optical permittivity is from r²SCAN in VASP.", "check_against_measurements": {"summary": "Barriers for holes were compared with 18 photoemission values from three groups, mostly of simple oxides on GaN. A change of insulator within one group's values was 0.63 eV off, against 1.03 eV for predicting no change, but among the metal oxides alone it was hardly better than predicting no change. Barriers for electrons failed the same check (1.6 eV off, no better than no change), and oxynitrides, the interface's own dipole and the other properties are unchecked.", "properties": {"barrier for holes": {"bar": "missed, with an error in a change of 0.63 eV, where 0.5 was allowed and predicting no change gives 1.03", "least_change_taken_as_resolved": "0.65 eV"}}, "failed": {"barrier for electrons": "an error in a change of 1.63 eV, against a bar of 0.50 and 1.60 for predicting no change"}}, "known_limit": "Against 12 measured cases on GaN and SiC, ten of this method's conduction edges were within about 0.8 eV, as often high as low. MgO's was about 3 eV too low, and that of an oxide of Al and Ti 1.5 eV too high. So a change in the barrier for electrons between insulators was no better than predicting none.", "caveats": ["By our own rule, a cell is partly crystallised if its cations' strongest Bragg peak is over half a perfect crystal's. Glassy ones have 0.15 to 0.4 of it, and some lie between.", "The hybrid's gaps of these glasses can miss those of real films by about 2 eV either way. Silica's is 9.9 eV against a measured 8.9 (Afanas'ev and Stesmans, 2000), and MgO's barriers on GaN are 2.3 eV for holes and 0.1 for electrons, against a measured 1.2 and 2.8 (Supardan and colleagues, 2019)."], "quench_ps": 13.8, "partly_crystallised": false, "density_g_cm3": 7.755, "optical_permittivity_zz": 5.229, "gap_ev": {"r2scan": 2.672, "hse06": 3.461, "dielectric_dependent_pbe0": 3.765, "dielectric_dependent_pbe0_with_vibrations": 3.575}, "cations": {"Ta": {"anions_around": 5.548, "median_bond_angstrom": 1.994}}, "largest_force_left_ev_angstrom": 0.043, "structure_from_learned_potential": {"lattice_angstrom": [[11.27, 0.0, 0.0], [0.0, 11.27, 0.0], [0.0, 0.0, 11.27]], "sites_fractional": [["O", 0.477, 0.786, 0.5857], ["Ta", 0.5232, 0.9073, 0.7694], ["N", 0.1032, 0.3068, 0.0754], ["O", 0.9945, 0.9886, 0.2929], ["Ta", 0.1663, 0.5163, 0.4146], ["O", 0.3405, 0.8772, 0.7509], ["N", 0.8469, 0.6994, 0.94], ["Ta", 0.8427, 0.7561, 0.7807], ["O", 0.7359, 0.9183, 0.0758], ["N", 0.2492, 0.5697, 0.5727], ["Ta", 0.1388, 0.5095, 0.7069], ["N", 0.177, 0.0999, 0.8685], ["O", 0.116, 0.8475, 0.9453], ["O", 0.029, 0.4845, 0.577], ["N", 0.9923, 0.708, 0.6762], ["Ta", 0.7656, 0.7396, 0.0812], ["Ta", 0.4061, 0.8837, 0.4549], ["Ta", 0.6848, 0.0364, 0.467], ["N", 0.2196, 0.6459, 0.8006], ["Ta", 0.4943, 0.3175, 0.0204], ["O", 0.6409, 0.5527, 0.8022], ["O", 0.8841, 0.421, 0.0903], ["O", 0.2519, 0.3913, 0.7181], ["Ta", 0.0484, 0.2762, 0.2449], ["N", 0.8889, 0.9188, 0.8053], ["O", 0.6302, 0.6309, 0.4865], ["O", 0.3581, 0.0141, 0.5593], ["O", 0.2532, 0.0519, 0.1135], ["N", 0.6772, 0.8038, 0.7293], ["O", 0.9436, 0.1383, 0.8103], ["O", 0.5474, 0.9438, 0.4053], ["N", 0.0977, 0.5898, 0.0412], ["Ta", 0.163, 0.9909, 0.2439], ["N", 0.8994, 0.2032, 0.2307], ["N", 0.67, 0.0557, 0.8407], ["N", 0.4336, 0.0757, 0.7832], ["O", 0.5941, 0.0163, 0.6306], ["O", 0.5083, 0.1405, 0.0356], ["O", 0.7677, 0.9967, 0.3244], ["Ta", 0.9801, 0.8115, 0.3352], ["Ta", 0.0935, 0.8257, 0.6099], ["Ta", 0.5585, 0.1894, 0.7259], ["Ta", 0.3422, 0.6973, 0.6788], ["N", 0.6104, 0.697, 0.0398], ["O", 0.7234, 0.2175, 0.6903], ["N", 0.2664, 0.5526, 0.2916], ["Ta", 0.3689, 0.4174, 0.5794], ["O", 0.4026, 0.1973, 0.3863], ["Ta", 0.8584, 0.0231, 0.1765], ["Ta", 0.0242, 0.997, 0.893], ["N", 0.987, 0.0352, 0.0517], ["O", 0.8212, 0.5009, 0.4376], ["O", 0.7678, 0.6319, 0.22], ["O", 0.3343, 0.6991, 0.0574], ["O", 0.7327, 0.1349, 0.1084], ["O", 0.4549, 0.5567, 0.6479], ["O", 0.8868, 0.8293, 0.1955], ["Ta", 0.279, 0.0457, 0.7266], ["Ta", 0.615, 0.656, 0.6575], ["O", 0.131, 0.8203, 0.2475], ["N", 0.6384, 0.1881, 0.4317], ["O", 0.3293, 0.278, 0.9732], ["Ta", 0.7714, 0.3091, 0.1557], ["O", 0.5402, 0.2911, 0.8511], ["O", 0.5218, 0.9056, 0.9403], ["O", 0.118, 0.9453, 0.7176], ["O", 0.4518, 0.4832, 0.9874], ["Ta", 0.8126, 0.0744, 0.7331], ["O", 0.0559, 0.6578, 0.4173], ["O", 0.2515, 0.795, 0.5565], ["O", 0.035, 0.4478, 0.8368], ["O", 0.211, 0.1575, 0.6107], ["O", 0.0491, 0.4158, 0.3332], ["O", 0.4756, 0.3098, 0.1896], ["Ta", 0.5383, 0.6106, 0.9188], ["N", 0.5271, 0.5749, 0.2517], ["Ta", 0.9051, 0.605, 0.5261], ["N", 0.1484, 0.1637, 0.3194], ["Ta", 0.6225, 0.0303, 0.9962], ["O", 0.4924, 0.4218, 0.452], ["O", 0.8259, 0.0331, 0.5702], ["O", 0.2511, 0.3632, 0.4692], ["O", 0.3881, 0.7751, 0.3263], ["N", 0.2736, 0.9771, 0.3672], ["Ta", 0.5394, 0.2991, 0.35], ["Ta", 0.2099, 0.1784, 0.0115], ["Ta", 0.1932, 0.7033, 0.9643], ["Ta", 0.0255, 0.4472, 0.0027], ["N", 0.4765, 0.7179, 0.7985], ["Ta", 0.6734, 0.5559, 0.3348], ["O", 0.0251, 0.8963, 0.4813], ["O", 0.7895, 0.6178, 0.6539], ["O", 0.4503, 0.278, 0.6286], ["O", 0.8565, 0.7407, 0.4326], ["Ta", 0.3841, 0.6478, 0.2206], ["O", 0.6622, 0.3445, 0.0338], ["Ta", 0.2672, 0.1363, 0.4501], ["N", 0.6886, 0.382, 0.2819]]}, "structure_after_r2scan": {"lattice_angstrom": [[11.496, 0.223, 0.154], [0.223, 11.197, 0.082], [0.154, 0.082, 11.053]], "sites_fractional": [["O", 0.4762, 0.7779, 0.5776], ["Ta", 0.5215, 0.9046, 0.7786], ["N", 0.0968, 0.3086, 0.0705], ["O", 0.9921, 0.9904, 0.2959], ["Ta", 0.1705, 0.5136, 0.4119], ["O", 0.347, 0.8788, 0.7504], ["N", 0.8573, 0.6896, 0.9383], ["Ta", 0.8482, 0.7508, 0.7779], ["O", 0.7399, 0.9162, 0.0787], ["N", 0.2485, 0.5746, 0.5687], ["Ta", 0.1312, 0.5255, 0.709], ["N", 0.1724, 0.1058, 0.8671], ["O", 0.1157, 0.85, 0.9478], ["O", 0.0372, 0.4835, 0.5736], ["N", 0.0031, 0.6937, 0.6813], ["Ta", 0.772, 0.7386, 0.0814], ["Ta", 0.4028, 0.8853, 0.4523], ["Ta", 0.6764, 0.0265, 0.463], ["N", 0.2218, 0.6573, 0.7985], ["Ta", 0.4947, 0.3181, 0.0191], ["O", 0.6409, 0.546, 0.8064], ["O", 0.8801, 0.4248, 0.0955], ["O", 0.248, 0.4039, 0.7293], ["Ta", 0.0408, 0.2807, 0.2436], ["N", 0.8992, 0.9122, 0.7918], ["O", 0.6335, 0.6185, 0.4929], ["O", 0.3603, 0.0224, 0.557], ["O", 0.2459, 0.0492, 0.1101], ["N", 0.6784, 0.7993, 0.7321], ["O", 0.9371, 0.1357, 0.797], ["O", 0.5433, 0.9398, 0.3997], ["N", 0.1002, 0.5902, 0.0448], ["Ta", 0.1619, 0.9926, 0.2489], ["N", 0.8967, 0.2034, 0.2306], ["N", 0.6726, 0.0548, 0.8418], ["N", 0.4313, 0.0746, 0.7896], ["O", 0.5875, 0.0106, 0.6329], ["O", 0.5126, 0.1409, 0.047], ["O", 0.7646, 0.9843, 0.3217], ["Ta", 0.9826, 0.813, 0.3358], ["Ta", 0.0967, 0.8228, 0.619], ["Ta", 0.5564, 0.1832, 0.7209], ["Ta", 0.346, 0.697, 0.6758], ["N", 0.6225, 0.6974, 0.0355], ["O", 0.7166, 0.2121, 0.6786], ["N", 0.2739, 0.5496, 0.2884], ["Ta", 0.3619, 0.4199, 0.5893], ["O", 0.3994, 0.1989, 0.3798], ["Ta", 0.8611, 0.0266, 0.177], ["Ta", 0.0245, 0.0016, 0.8825], ["N", 0.9759, 0.0319, 0.0429], ["O", 0.8298, 0.5005, 0.4309], ["O", 0.767, 0.6332, 0.223], ["O", 0.3391, 0.7018, 0.0516], ["O", 0.7349, 0.1372, 0.1065], ["O", 0.4527, 0.551, 0.6561], ["O", 0.898, 0.823, 0.1919], ["Ta", 0.2826, 0.0482, 0.7277], ["Ta", 0.6174, 0.6527, 0.6645], ["O", 0.136, 0.8232, 0.2478], ["N", 0.6296, 0.1808, 0.4297], ["O", 0.3327, 0.2778, 0.9765], ["Ta", 0.7686, 0.3096, 0.1526], ["O", 0.541, 0.2855, 0.8492], ["O", 0.525, 0.9071, 0.9499], ["O", 0.1287, 0.9461, 0.7208], ["O", 0.4494, 0.486, 0.9916], ["Ta", 0.8095, 0.07, 0.7259], ["O", 0.0553, 0.6548, 0.4092], ["O", 0.2541, 0.8013, 0.5572], ["O", 0.0288, 0.4534, 0.8352], ["O", 0.2077, 0.1635, 0.6142], ["O", 0.0545, 0.4213, 0.3282], ["O", 0.4739, 0.3204, 0.1911], ["Ta", 0.539, 0.6119, 0.9258], ["N", 0.5304, 0.58, 0.2537], ["Ta", 0.9081, 0.6001, 0.5208], ["N", 0.1429, 0.1694, 0.3186], ["Ta", 0.6261, 0.029, 0.0018], ["O", 0.483, 0.4214, 0.4558], ["O", 0.8156, 0.0212, 0.5634], ["O", 0.2515, 0.3602, 0.4733], ["O", 0.3827, 0.779, 0.3215], ["N", 0.2713, 0.984, 0.37], ["Ta", 0.533, 0.3005, 0.3512], ["Ta", 0.2113, 0.1837, 0.0088], ["Ta", 0.1943, 0.7056, 0.9683], ["Ta", 0.0193, 0.4568, 0.0031], ["N", 0.4793, 0.7181, 0.7997], ["Ta", 0.6722, 0.5516, 0.3353], ["O", 0.0288, 0.8926, 0.489], ["O", 0.796, 0.6173, 0.6552], ["O", 0.4412, 0.2733, 0.6333], ["O", 0.8602, 0.7461, 0.4379], ["Ta", 0.3859, 0.6495, 0.2181], ["O", 0.6582, 0.3506, 0.0328], ["Ta", 0.2646, 0.1478, 0.4507], ["N", 0.6849, 0.3789, 0.2854]]}, "run_times": ["r²SCAN and HSE06 on the channel's crystal in our DFT code (8 atoms): 8 s on 16 vCPUs (Intel Xeon).", "melt, quench and vibrations of the glass with PET-MAD, 6 runs (98 atoms): 1,614 to 2,679 s each on 4 vCPUs (AMD EPYC).", "r²SCAN relaxation of the glass in our DFT code, 6 runs (98 atoms): 198 to 735 s each on 16 vCPUs (AMD EPYC, Intel Xeon).", "levels of the glass in our DFT code, once with HSE06 and twice with dielectric-dependent PBE0, 6 runs (98 atoms): 195 to 745 s each on 16 vCPUs (AMD EPYC, Intel Xeon).", "melt and quench of the insulator on the channel with PET-MAD, 10 runs (274 atoms): 684 to 1,624 s each on 16 vCPUs (AMD EPYC, Intel Xeon).", "r²SCAN relaxation of the stack in our DFT code, 10 runs (370 atoms): 190 to 437 s each on 16 vCPUs (AMD EPYC, Intel Xeon)."]}